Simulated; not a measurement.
{"formula": "InAlP2", "space_group": "P-4m2", "property": "a dopant's or impurity's charge states, levels and formation energy", "of": {"defect": "C on Al's site"}, "series": ["Guests on Al's site in InAlP2 (P-4m2)", "C on Al's site in different crystals"], "results": {"r²SCAN": {"method": {"name": "r²SCAN supercell at one k-point, searched from several starting structures in PBEsol, corrected for its size, and set against HSE06's band edges, with the energies of the states that are stable or nearly so from a larger supercell of 96 atoms", "program": "VASP 6.6.1 for the supercells and the alignment of the band edges, and our DFT code for the host's permittivities, gap in HSE06 and competing phases, with our own scripts for the search, the relaxations and the size correction", "known_error": "As it's run here, 16 levels of single donors were 0.12 eV from measured ones on average, or 39% of their mean depth. It gave no value for 4 more, which may be the harder ones. The tests of the method as it's run here weren't blind: the calculation, and our rules for which values count, were refined after results on those cases had been seen, though nothing was fitted to them. With earlier builds and no larger supercell, a blind test missed our pass mark on 20 donors, whose depths were 0.15 eV from measured ones on average (75% of the mean depth). Formation energies were checked only for 8 interstitial 3d metals in Si, and were 0.43 eV (16%) from measured ones on average, and mostly too low.", "formation_energies": "They are VASP's, all shifted by under 0.01 eV, which is our DFT code's difference from it on single points at a charge of +1, each with its own elements. That is because VASP's PAW files here are lighter."}, "values": {"host_band_gap_in_HSE06_eV": 2.27, "stable_charges": [1, 0, -1], "transition_levels": [{"charges": "+1/0", "above_valence_band_eV": 1.25, "below_conduction_band_eV": 1.02}, {"charges": "0/-1", "above_valence_band_eV": 1.54, "below_conduction_band_eV": 0.73}], "formation_energy_with_fermi_level_at_valence_band_top_eV": {"+1": 2.96, "0": 4.21, "-1": 5.74, "-2": 8.18, "-3": 10.57}, "formation_energy_with_fermi_level_in_mid_gap_eV": 4.09, "growth_for_these_energies": {"favours_the_defect": "most", "chemical_potentials_from_elements_at_0_K_eV": {"C": 0.0, "Al": -1.49}, "in_equilibrium_with": ["the phases into which the crystal would decompose, in its place", "elemental C", "elemental P", "solid AlP from the Materials Project"]}, "unpaired_electrons": {"+1": 0, "0": 1, "-1": 0}}, "bader_charges": {"method": "Bader's partition of r²SCAN's density in our DFT code, on VASP's structures and spins, in units of e. They are usually much smaller than formal charges.", "by_the_cell's_charge": {"+1": {"guest": -1.02, "atom_that_it_replaces": 2.2, "nearest_neighbours": [{"element": "P", "count": 4, "mean_charge": -0.63, "in_the_perfect_crystal": -1.58}]}, "0": {"guest": -1.49, "atom_that_it_replaces": 2.2, "nearest_neighbours": [{"element": "P", "count": 3, "mean_charge": -0.41, "in_the_perfect_crystal": -1.59}]}, "−1": {"guest": -1.76, "atom_that_it_replaces": 2.2, "nearest_neighbours": [{"element": "P", "count": 3, "mean_charge": -0.38, "in_the_perfect_crystal": -1.59}]}}}, "second_code": {"method": "Our DFT code repeated the stable states in r²SCAN as single points on VASP's structures and spins, with its own PAW files and its own energies of the elements. It then searched each for a lower electronic state, with the spin free and the atoms held. The structures, the band edges, any change in a larger supercell and any hydrogen-like estimate are taken from the first calculation, so those aren't checked.", "levels_above_valence_band": {"(+1/0)": {"VASP_eV": 1.25, "dft_eV": 1.28, "difference_as_percent_of_the_gap": 1.3}, "(0/−1)": {"VASP_eV": 1.54, "dft_eV": 1.53, "difference_as_percent_of_the_gap": -0.2}}, "formation_energy_from_the_elements_in_mid_gap": {"VASP_eV": 5.58, "dft_eV": 5.58, "difference_as_percent": 0.0}, "search_by_charge": {"+1": "It found no state more than 0.05 eV lower.", "0": "It found no state more than 0.05 eV lower.", "−1": "It found no state more than 0.05 eV lower."}}, "g0w0": {"method": "Our DFT code ran G₀W₀ from r²SCAN, without spin–orbit coupling, on the host's own cell, with a k-mesh of 4×4×3, and on the defect's closed shells, with the supercell's 48 sites and one k-point. A closed shell's quasiparticle gives the level with the atoms held, and our own code corrects that for the cell's size, taking its charge as a point. VASP's energy of the relaxation that follows is added where an electron leaves, and subtracted where one arrives. A level that takes several electrons at once is the mean of its steps. These levels weren't converged in the cell's size or checked against measurements, and a d or f level can depend strongly on the functional from which G₀W₀ starts.", "host's_gap_eV": 2.49, "levels": {"(+1/0)": {"r²SCAN's_level_as_percent_of_HSE06's_gap": 55, "G₀W₀'s_level_above_its_valence_band_eV": 1.42, "as_percent_of_its_gap": 57, "steps": [{"from_charge": 1, "to_charge": 0, "G₀W₀'s_level_with_the_atoms_held_eV": 1.76, "r²SCAN's_relaxation_energy_eV": 0.45, "change_in_a_larger_supercell_eV": 0.11}]}, "(0/−1)": {"r²SCAN's_level_as_percent_of_HSE06's_gap": 68, "G₀W₀'s_level_above_its_valence_band_eV": 1.62, "as_percent_of_its_gap": 65, "steps": [{"from_charge": -1, "to_charge": 0, "G₀W₀'s_level_with_the_atoms_held_eV": 1.45, "r²SCAN's_relaxation_energy_eV": 0.2, "change_in_a_larger_supercell_eV": -0.03}]}}}}, "HSE06": {"method": {"name": "HSE06 supercell at one k-point, with the atoms relaxed from where r²SCAN left them after a search in PBEsol, and corrected for its size, with r²SCAN's changes of energy in a larger supercell of 96 atoms", "program": "Our DFT code, after the semilocal runs in VASP 6.6.1, with our own scripts for the search, the relaxations and the size correction", "known_error": "As it's run here, 19 levels of single donors were 0.10 eV from measured ones on average, or 32% of their mean depth. It gave no value for 1 more, which may be the harder ones. The tests of the method as it's run here weren't blind: the calculation, and our rules for which values count, were refined after results on those cases had been seen, though nothing was fitted to them. With an earlier build of VASP, no larger supercell and the atoms held, a blind test missed our pass mark on 20 donors, whose depths were 0.13 eV from measured ones on average (59% of the mean depth)."}, "values": {"host_band_gap_eV": 2.27, "stable_charges": [1, 0, -1], "transition_levels": [{"charges": "+1/0", "above_valence_band_eV": 1.38, "below_conduction_band_eV": 0.89}, {"charges": "0/-1", "above_valence_band_eV": 1.5, "below_conduction_band_eV": 0.77}], "capture_of_a_carrier": {"charge_before": 0, "captures": "hole", "zero_phonon_line_eV": 1.38, "relaxation_energy_eV": 0.85, "mean_phonon_energy_meV": 14, "huang_rhys_factor": 59.5, "classical_barrier_to_nonradiative_capture_eV": 0.08, "emission_peak_if_radiative_eV": 0.53, "emission_width_at_300_K_eV": 0.5}}}, "DD-RSH-CAM": {"method": {"name": "DD-RSH-CAM supercell at one k-point, with the atoms relaxed from where r²SCAN left them after a search in PBEsol, and corrected for its size, with r²SCAN's changes of energy in a larger supercell of 96 atoms", "program": "Our DFT code, after the semilocal runs in VASP 6.6.1, with our own scripts for the search, the relaxations and the size correction", "known_error": "As it's run here, 20 levels of single donors were 0.15 eV from measured ones on average, or 50% of their mean depth, and mostly too deep. The tests of the method as it's run here weren't blind: the calculation, and our rules for which values count, were refined after results on those cases had been seen, though nothing was fitted to them. With an earlier build of VASP, no larger supercell and the atoms held, a blind test missed our pass mark on 17 donors, whose depths were 0.19 eV from measured ones on average (79% of the mean depth)."}, "values": {"host_band_gap_eV": 2.38, "stable_charges": [1, 0, -1], "transition_levels": [{"charges": "+1/0", "above_valence_band_eV": 1.42, "below_conduction_band_eV": 0.96}, {"charges": "0/-1", "above_valence_band_eV": 1.61, "below_conduction_band_eV": 0.77}], "capture_of_a_carrier": {"charge_before": 0, "captures": "hole", "zero_phonon_line_eV": 1.42, "relaxation_energy_eV": 0.81, "mean_phonon_energy_meV": 15, "huang_rhys_factor": 53.9, "classical_barrier_to_nonradiative_capture_eV": 0.11, "emission_peak_if_radiative_eV": 0.61, "emission_width_at_300_K_eV": 0.49}}}}, "formation_energy_from_the_elements_in_mid_gap": {"about": "The guest comes from its element at 0 K, and any atom that it replaces returns to its own, so no compound limits their chemical potentials. The Fermi level is in the middle of HSE06's gap, and each method has its own lowest charge there. The elements have r²SCAN's structures and magnetic orders in each method, but for weak moments and moves worth under 0.05 eV, and any change that r²SCAN found in a larger supercell is added in each. Unless it's noted otherwise, the r²SCAN and rev-vdW-DF2 values are VASP's, shifted by our DFT code's difference from it on single points in r²SCAN. The HSE06 value comes from the same code and supercells as its levels, with no dispersion forces. The rev-vdW-DF2 value comes from single points in VASP on r²SCAN's structures and spins, at each charge within 0.5 eV of the lowest in r²SCAN. HSE06's and rev-vdW-DF2's formation energies haven't been checked against measurements.", "r²SCAN": {"program": "VASP, shifted towards our DFT code", "charge": 1, "energy_eV": 5.58}, "HSE06": {"program": "our DFT code", "charge": 1, "energy_eV": 5.64, "by_charge_with_fermi_level_at_valence_band_top_eV": {"+1": 4.51, "0": 5.89, "−1": 7.38}}, "rev-vdW-DF2": {"program": "VASP, shifted towards our DFT code", "charge": 1, "energy_eV": 5.01}, "agreement": {"on_the_sign": "they agree", "spread_eV": 0.63, "spread_as_percent_of_the_mean_size": 12}}, "explaining_quantities": {"about": "These are for the first supercell, and the charges that came out stable, except those whose energy is only an estimate. Each functional relaxes from the last one's structure, and stops once it's predicted to gain under 8 meV more (16 in r²SCAN, after its first step), so distances may be a few hundredths of an Å off its own minimum, or still the last one's. One k-point can split bonds that should be equal, by as much as 6% for a soft centre in a narrow gap, and so a splitting of that size doesn't show a real distortion. A guest's move off its site may be false too. Orbitals are Kohn–Sham ones at the supercell's one k-point, which misses the band edges, and count from that functional's own valence-band top with no correction for the cell's charge, so they aren't transition levels. The nearest atoms needn't all be bonded.", "host_band_edges_on_r²SCAN's_structure_with_the_mean_potentials_aligned": {"r²SCAN": {"valence_band_top_eV": 0.0, "conduction_band_bottom_eV": 1.92}, "HSE06": {"valence_band_top_eV": -0.27, "conduction_band_bottom_eV": 2.0}}, "host_static_permittivity_in_r²SCAN_principal_values": [10.9, 10.9, 11.0], "r²SCAN": {"moments_and_shares": "within VASP's atomic spheres", "nearest_atoms_of_the_replaced_atom_Å": {"P": [2.39, 2.39, 2.39, 2.39]}, "by_charge": {"+1": {"nearest_atoms_Å": {"P": [1.98, 1.99, 1.99, 1.99]}, "guest_off_its_site_Å": 0.01, "largest_move_of_a_host_atom_Å": 0.41, "the_cell's_moment_μB": 0, "highest_filled_orbital": {"eV": -0.35, "percent_on_the_guest": 0}, "lowest_empty_orbital": {"eV": 1.38, "percent_on_the_guest": 23}}, "0": {"nearest_atoms_Å": {"P": [1.86, 1.87, 1.87, 2.97]}, "guest_off_its_site_Å": 0.6, "largest_move_of_a_host_atom_Å": 0.43, "the_cell's_moment_μB": 1, "moment_on_the_guest_μB": 0.34, "highest_filled_orbital": {"eV": 0.45, "percent_on_the_guest": 33}, "lowest_empty_orbital": {"eV": 1.45, "percent_on_the_guest": 38}}, "-1": {"nearest_atoms_Å": {"P": [1.81, 1.84, 1.85, 3.2]}, "guest_off_its_site_Å": 0.83, "largest_move_of_a_host_atom_Å": 0.47, "the_cell's_moment_μB": 0, "highest_filled_orbital": {"eV": 0.97, "percent_on_the_guest": 39}, "lowest_empty_orbital": {"eV": 2.02, "percent_on_the_guest": 14}}}}, "HSE06": {"moments_and_shares": "Hirshfeld's and Voronoi's, in our DFT code", "nearest_atoms_of_the_replaced_atom_Å": {"P": [2.39, 2.39, 2.39, 2.39]}, "by_charge": {"+1": {"nearest_atoms_Å": {"P": [1.98, 1.99, 1.99, 1.99]}, "guest_off_its_site_Å": 0.0, "largest_move_of_a_host_atom_Å": 0.41, "the_cell's_moment_μB": 0, "highest_filled_orbital": {"eV": -0.38, "percent_on_the_guest": 0}, "lowest_empty_orbital": {"eV": 1.91, "percent_on_the_guest": 11}}, "0": {"nearest_atoms_Å": {"P": [1.86, 1.87, 1.87, 2.98]}, "guest_off_its_site_Å": 0.62, "largest_move_of_a_host_atom_Å": 0.42, "the_cell's_moment_μB": 1, "moment_on_the_guest_μB": 0.45, "highest_filled_orbital": {"eV": 0.41, "percent_on_the_guest": 25}, "lowest_empty_orbital": {"eV": 1.8, "percent_on_the_guest": 33}}, "-1": {"nearest_atoms_Å": {"P": [1.81, 1.84, 1.85, 3.2]}, "guest_off_its_site_Å": 0.83, "largest_move_of_a_host_atom_Å": 0.47, "the_cell's_moment_μB": 0, "highest_filled_orbital": {"eV": 0.98, "percent_on_the_guest": 33}, "lowest_empty_orbital": {"eV": 2.49, "percent_on_the_guest": 5}}}}, "DD-RSH-CAM": {"moments_and_shares": "Hirshfeld's and Voronoi's, in our DFT code", "nearest_atoms_of_the_replaced_atom_Å": {"P": [2.39, 2.39, 2.39, 2.39]}, "by_charge": {"+1": {"nearest_atoms_Å": {"P": [1.98, 1.98, 1.98, 1.99]}, "guest_off_its_site_Å": 0.0, "largest_move_of_a_host_atom_Å": 0.41, "the_cell's_moment_μB": 0, "highest_filled_orbital": {"eV": -0.37, "percent_on_the_guest": 0}, "lowest_empty_orbital": {"eV": 1.98, "percent_on_the_guest": 10}}, "0": {"nearest_atoms_Å": {"P": [1.85, 1.86, 1.87, 2.97]}, "guest_off_its_site_Å": 0.61, "largest_move_of_a_host_atom_Å": 0.43, "the_cell's_moment_μB": 1, "moment_on_the_guest_μB": 0.46, "highest_filled_orbital": {"eV": 0.38, "percent_on_the_guest": 24}, "lowest_empty_orbital": {"eV": 2.01, "percent_on_the_guest": 31}}, "-1": {"nearest_atoms_Å": {"P": [1.8, 1.84, 1.84, 3.19]}, "guest_off_its_site_Å": 0.83, "largest_move_of_a_host_atom_Å": 0.47, "the_cell's_moment_μB": 0, "highest_filled_orbital": {"eV": 0.97, "percent_on_the_guest": 32}, "lowest_empty_orbital": {"eV": 2.59, "percent_on_the_guest": 5}}}}}, "structure": {"host": {"relaxed_in": "r²SCAN", "relaxed_by": "our DFT code", "cell": {"a": 4.016, "c": 5.694}, "sites": [["In", "1a", 0, 0, 0], ["Al", "1c", 0.5, 0.5, 0.5], ["P", "2g", 0, 0.5, 0.2724]], "starting_structure": "a calculated one, made by putting other elements into a structure from the Materials Project or the Crystallography Open Database and relaxing it with the learned potential PET-OMat"}, "defect_in_r²SCAN": {"supercell_vectors_Å": [[-4.016, -8.033, -5.694], [4.016, -8.033, 5.694], [-8.033, 4.016, 5.694]], "the_16_nearest_atoms_from_the_guest_by_charge_Å": {"+1": [["P", 0.0, -1.66, 1.08], ["P", 1.66, 0.0, -1.09], ["P", 0.0, 1.67, 1.09], ["P", -1.67, 0.01, -1.09], ["Al", -3.91, 0.02, 0.08], ["Al", 3.92, -0.02, 0.03], ["In", -1.98, -1.94, 2.79], ["In", 1.94, -1.97, -2.79], ["In", -1.91, -1.99, -2.8], ["In", 1.99, 1.93, 2.79], ["In", -1.93, 2.0, -2.78], ["In", 1.95, 1.99, -2.78], ["In", 1.99, -1.93, 2.8], ["In", -1.98, 1.94, 2.8], ["Al", -0.01, -3.95, -0.07], ["Al", 0.04, 3.95, -0.05]], "0": [["P", 0.0, -1.31, 1.31], ["P", 1.62, 0.39, -0.83], ["P", -1.63, 0.41, -0.82], ["P", -0.05, 2.54, 1.53], ["Al", 0.0, -3.51, 0.27], ["In", -1.97, -1.5, -2.53], ["In", 1.98, -1.52, -2.56], ["Al", 3.84, 0.49, 0.37], ["In", -1.97, -1.39, 3.06], ["Al", -3.87, 0.51, 0.38], ["In", 1.96, -1.41, 3.09], ["In", 1.89, 2.47, -2.43], ["In", -1.89, 2.51, -2.43], ["P", -2.05, -3.51, -0.96], ["P", 2.0, -3.54, -1.02], ["P", 0.01, -1.49, -4.14]], "-1": [["P", 0.01, 1.18, 1.37], ["P", -1.61, -0.56, -0.69], ["P", 1.61, -0.56, -0.72], ["P", -0.03, -2.77, 1.6], ["Al", 0.07, 3.34, 0.39], ["In", -1.99, 1.27, -2.41], ["In", 2.01, 1.29, -2.43], ["In", 1.92, 1.2, 3.16], ["In", -1.9, 1.22, 3.18], ["Al", 3.85, -0.71, 0.43], ["Al", -3.85, -0.67, 0.53], ["P", -1.98, 3.3, -0.85], ["In", -1.87, -2.67, -2.27], ["In", 1.9, -2.65, -2.28], ["P", 2.07, 3.34, -0.91], ["P", 0.01, 1.32, -4.0]]}}}, "notes": {"on all the methods": ["Charges from +1 to −3 were calculated, in a supercell of 48 atoms whose images lie 10.6 Å apart. There, at one mean-value k-point, away from Γ, VASP relaxed 78 defect structures with PBEsol, and then, with r²SCAN, the best at each charge that the defect held. A relaxation stops, often at its first step in the second functional, once it is predicted to gain under 4 meV more in the first or 8 meV in the second (16 after its first step), and that gain is counted. One that runs out of steps may have up to 50 meV left. The size correction (after Kumagai and Oba) uses a static permittivity of 10.9 to 11.0 by axis. Of the structures in PBEsol, 52 began from random distortions, at charges of +1, 0, −1, −2 and −3. Where PBEsol left other forms near the best there, the lowest few were relaxed in r²SCAN too. Last, three in PBEsol began from the best structure of a nearby charge. That stage, with its finds carried to nearby charges, lowered the first supercell's own state by 0.25 eV at 0. Since the first supercell's size can decide between close structures, one more of them, at a charge of −1, was relaxed in r²SCAN in a larger one too. No clearly lower state came of that.", "Only the nearest neighbours are listed, so longer bonds may be left out.", "Every value leaves out spin–orbit coupling, which in r²SCAN narrows the host's gap by 0.05 eV (3%).", "The host was relaxed with its symmetry kept. On a coarser k-mesh that both codes took, VASP's gap with the supercell's PAW files differs from our DFT code's in HSE06 by +0.003 eV (+0.1%), and in DD-RSH-CAM by +0.011 eV (+0.5%).", "DD-RSH-CAM's share of exact exchange comes from the electronic permittivity in r²SCAN, and wasn't made self-consistent. Fitted to the screening in the random-phase approximation on r²SCAN's bands, its inverse range is 1.22 Å⁻¹.", "The search can still miss a lower structure. In 91 settled defects of a random sample, twelve further random starting structures at each charge that they held lowered the least energy at some Fermi level by over 0.1 eV in 11, in r²SCAN's first supercell. The median of those falls was 0.4 eV (17% of the gap), and the largest 1.9 eV. Counting unstable charges too, 27 of 424 states fell by over 0.1 eV. This record's values include no such further random structures.", "At a charge of 0, the stage with random starts replaced the search's earlier state, for a gain of under 0.5 eV. That earlier state didn't go on to any larger supercell or hybrid, where it could be the lower. ", "To scale any error here, 0.1 eV is 4.4% of this crystal's gap in HSE06. The tests and other runs of ours that the methods' notes cite mostly used earlier builds of the programs."], "on r²SCAN": ["Aligned by the mean electrostatic potential, HSE06's valence-band top lies 0.27 eV below r²SCAN's, and its conduction-band bottom 0.08 eV above r²SCAN's, whose gap is 1.92 eV with the supercell's settings. Unless it is said below, a deep level stays put while those edges move, so its depth changes by that edge's shift.", "With r²SCAN, VASP also relaxed the states that are stable or nearly so in a larger supercell, of 96 atoms whose images lie 13.9 Å apart, and corrected them likewise. That changed their energies by −0.03 eV at +1, +0.08 eV at 0, +0.05 eV at −1, +0.11 eV at −2 and +0.09 eV at −3. The results include those changes, while the structures and the relaxation that follows a capture are the first cell's. Any other charge takes the change of the nearest one that was repeated. Counting from the valence-band top, the first cell alone gave (+1/0) at 1.13 eV; (0/−1) at 1.57 eV. A still larger cell might move (+1/0) by up to as much again, either way.", "At a charge of +1, it has 4 P at 1.99 Å, where Al had 4 P at 2.39 Å. At a charge of 0, with one unpaired electron and 58% of the atoms' spin on one C, it has 3 P at 1.86 Å, where Al had 4 P at 2.39 Å (of which 1 P is now 2.97 Å away), and lies 0.6 Å off the site. At a charge of −1, it has 3 P at 1.81 to 1.85 Å, where Al had 4 P at 2.39 Å (of which 1 P is now 3.20 Å away), and lies 0.8 Å off the site.", "At a charge of −3 it or the atoms near it can rearrange, but the best such structure that was found misses being stable by 0.29 eV where it comes nearest: it has 3 P at 1.80 Å, where Al had 4 P at 2.39 Å (of which 1 P is now 3.31 Å away), and lies 1.0 Å off the site, and one P atom has moved 1.0 Å towards the defect's site.", "These energies put the crystal 14 meV per atom above its competing phases of other formulas, which is within the functional's error, so it is taken as level with them, which narrows the chemical potentials' range or fixes them.", "The atoms then move, by 4.9 amu^½ Å in mass-weighted distance, and give 0.61 eV to phonons, so the emission peaks at 0.63 eV. Of that relaxation, 0.03 eV is the correction for the cell's size, mostly for the ions' polarisation beyond it. The motion and its forces are only those within the cell. By the forces that set off that motion, the phonons' mean energy is 14 meV, and so the Huang–Rhys factor is 43. That makes the band 0.22 eV wide at half its height in the cold, and 0.43 eV at 300 K. The two states' parabolas cross 0.16 eV up, which is the classical barrier to capture without light. Any error in HSE06's gap passes into these energies. Stiff modes rule the phonons' mean energy, so the Huang–Rhys factor is a lower bound. In our tests of an earlier version of this method in GaN, emission peaks were 0.15 to 0.9 eV too low, or 4 to 26% of its gap.", "The size correction reaches 1.6 eV in the first supercell, so the energy at a charge of −3 is less sure.", "The chemical potentials rest on energies at 0 K in r²SCAN, by our DFT code, of the elements, the host and any competing phases, each relaxed within its symmetry and searched for lower magnetic states in small cells. Those phases were picked from lists of known and predicted crystals by earlier calculations and learned potentials' estimates, so one may have been missed. Unmeasured cells that seem to be only the host with a little of the guest weren't counted."], "on HSE06": ["Our DFT code then relaxed the perfect cell and five of the defect's structures in HSE06, on the same lattice. The perfect cell's atoms hardly moved. The valence-band top and the gap of 2.27 eV are HSE06's by our DFT code for the crystal's own cell, whose atoms were relaxed likewise, but on a k-mesh and with its symmetry kept. That hardly changed the gap.", "At each structure's end our DFT code searched for a lower electronic state, with the net spin free. The atoms were held in that search, so it can miss a state that is lower only once they have moved. For the states that count it found none more than 0.03 eV lower.", "With r²SCAN, VASP also relaxed the states that are stable or nearly so in a larger supercell, of 96 atoms whose images lie 13.9 Å apart, and corrected them likewise. That changed their energies by −0.03 eV at +1, +0.08 eV at 0, +0.05 eV at −1, +0.11 eV at −2 and +0.09 eV at −3. HSE06 wasn't run in that cell, and its energies at those charges are given the same changes. A still larger cell might move a level by up to as much again, either way. Any other charge takes the change of the nearest one that was repeated.", "As the Fermi level rises through the gap, the defect's charge goes from +1 to 0, then −1. (+1/0) lies 1.38 eV above the valence-band top and 0.89 eV below the conduction-band bottom. (0/−1) lies 1.50 eV above the valence-band top and 0.77 eV below the conduction-band bottom.", "At a charge of +1, it has 4 P at 1.99 Å, where Al had 4 P at 2.39 Å. At a charge of 0, with one unpaired electron and 44% of the atoms' spin on one C, it has 3 P at 1.87 Å, where Al had 4 P at 2.39 Å (of which 1 P is now 2.98 Å away), and lies 0.6 Å off the site. At a charge of −1, it has 3 P at 1.81 to 1.85 Å, where Al had 4 P at 2.39 Å (of which 1 P is now 3.20 Å away), and lies 0.8 Å off the site.", "At a charge of −3 it can rearrange, but the best such structure that was found misses being stable by 0.32 eV where it comes nearest: it has 3 P at 1.80 Å, where Al had 4 P at 2.39 Å (of which 1 P is now 3.32 Å away), and lies 1.0 Å off the site, and one P atom has moved 1.0 Å towards the defect's site.", "The defect's own relaxation in HSE06 gained 0.01 eV at +1, 0.01 eV at 0, 0.01 eV at −1, 0.01 eV at −2 and 0.02 eV at −3.", "At a charge of 0 the defect can capture a hole from the valence-band top, which frees 1.38 eV. The atoms then move, by 5.3 amu^½ Å in mass-weighted distance, and give 0.85 eV to phonons, so the emission peaks at 0.53 eV. Of that relaxation, 0.03 eV is the correction for the cell's size, mostly for the ions' polarisation beyond it. The motion and its forces are only those within the cell. By the forces that set off that motion, the phonons' mean energy is 14 meV, and so the Huang–Rhys factor is 59. That makes the band 0.26 eV wide at half its height in the cold, and 0.50 eV at 300 K. The two states' parabolas cross 0.08 eV up, which is the classical barrier to capture without light. Any error in HSE06's gap passes into these energies. Stiff modes rule the phonons' mean energy, so the Huang–Rhys factor is a lower bound. This hybrid's light, as it's calculated here, wasn't checked against measurement.", "The charge 0 is stable by only 0.06 eV, which is within this method's error, so it may not be stable at all."], "on DD-RSH-CAM": ["Our DFT code then relaxed the perfect cell and five of the defect's structures in DD-RSH-CAM, on the same lattice. The perfect cell's atoms moved by up to 0.01 Å, which gained 0.00 eV, and the defect's structures were given the same moves beforehand. The valence-band top and the gap of 2.38 eV are DD-RSH-CAM's by our DFT code for the crystal's own cell, whose atoms were relaxed likewise, but on a k-mesh and with its symmetry kept. That hardly changed the gap. DD-RSH-CAM's share of exact exchange falls from 100% at short range to 12% at long range, which is the inverse of the crystal's electronic permittivity, and is half way between at 0.4 Å.", "At each structure's end our DFT code searched for a lower electronic state, with the net spin free. The atoms were held in that search, so it can miss a state that is lower only once they have moved. For the states that count it found none more than 0.03 eV lower.", "With r²SCAN, VASP also relaxed the states that are stable or nearly so in a larger supercell, of 96 atoms whose images lie 13.9 Å apart, and corrected them likewise. That changed their energies by −0.03 eV at +1, +0.08 eV at 0, +0.05 eV at −1, +0.11 eV at −2 and +0.09 eV at −3. DD-RSH-CAM wasn't run in that cell, and its energies at those charges are given the same changes. A still larger cell might move a level by up to as much again, either way. Any other charge takes the change of the nearest one that was repeated.", "As the Fermi level rises through the gap, the defect's charge goes from +1 to 0, then −1. (+1/0) lies 1.42 eV above the valence-band top and 0.96 eV below the conduction-band bottom. (0/−1) lies 1.61 eV above the valence-band top and 0.77 eV below the conduction-band bottom.", "That puts (+1/0) 1.02 eV and (0/−1) 0.73 eV below HSE06's conduction-band bottom.", "At a charge of +1, it has 4 P at 1.98 Å, where Al had 4 P at 2.39 Å. At a charge of 0, with one unpaired electron and 46% of the atoms' spin on one C, it has 3 P at 1.86 Å, where Al had 4 P at 2.39 Å (of which 1 P is now 2.97 Å away), and lies 0.6 Å off the site. At a charge of −1, it has 3 P at 1.80 to 1.84 Å, where Al had 4 P at 2.39 Å (of which 1 P is now 3.19 Å away), and lies 0.8 Å off the site.", "At a charge of −3 it can rearrange, but the best such structure that was found misses being stable by 0.16 eV where it comes nearest: it has 3 P at 1.80 Å, where Al had 4 P at 2.39 Å (of which 1 P is now 3.31 Å away), and lies 1.0 Å off the site, and one P atom has moved 1.0 Å towards the defect's site.", "The defect's own relaxation in DD-RSH-CAM gained 0.01 eV at +1, 0.01 eV at 0, 0.01 eV at −1, 0.01 eV at −2 and 0.02 eV at −3.", "At a charge of 0 the defect can capture a hole from the valence-band top, which frees 1.42 eV. The atoms then move, by 5.3 amu^½ Å in mass-weighted distance, and give 0.81 eV to phonons, so the emission peaks at 0.61 eV. Of that relaxation, 0.03 eV is the correction for the cell's size, mostly for the ions' polarisation beyond it. The motion and its forces are only those within the cell. By the forces that set off that motion, the phonons' mean energy is 15 meV, and so the Huang–Rhys factor is 54. That makes the band 0.26 eV wide at half its height in the cold, and 0.49 eV at 300 K. The two states' parabolas cross 0.11 eV up, which is the classical barrier to capture without light. Any error in DD-RSH-CAM's gap passes into these energies. Stiff modes rule the phonons' mean energy, so the Huang–Rhys factor is a lower bound. This hybrid's light, as it's calculated here, wasn't checked against measurement.", "The charge 0 is stable by only 0.10 eV, which is within this method's error, so it may not be stable at all."]}, "run_times": ["HSE06 single point, with a search for lower states, in our DFT code, 2 runs (48 atoms): 73 to 112 s each on 8 vCPUs (AMD EPYC).", "HSE06 relaxation, with a search for lower states, in our DFT code, 6 runs (48 atoms): 157 to 731 s each on 8 vCPUs (AMD EPYC, Intel Xeon).", "HSE06 band edges of the host in our DFT code, 2 runs (4 atoms): 9 to 10 s each on 16 vCPUs (Intel Xeon).", "HSE06 relaxation of the host's own cell in our DFT code (4 atoms): 10 s on 8 vCPUs (Intel Xeon).", "DD-RSH-CAM single point, with a search for lower states, in our DFT code, 2 runs (48 atoms): 95 to 168 s each on 8 vCPUs (AMD EPYC).", "DD-RSH-CAM relaxation, with a search for lower states, in our DFT code, 6 runs (48 atoms): 78 to 1,770 s each on 8 vCPUs (AMD EPYC, Intel Xeon).", "DD-RSH-CAM band edges of the host in our DFT code, 2 runs (4 atoms): 7 to 12 s each on 16 vCPUs (AMD EPYC, Intel Xeon).", "DD-RSH-CAM relaxation of the host's own cell in our DFT code (4 atoms): 28 s on 8 vCPUs (Intel Xeon).", "HSE06 single point of a reference in our DFT code, 2 runs (1 to 4 atoms): 7 to 16 s each on 8 vCPUs (AMD EPYC).", "r²SCAN single point, with a search for lower states, in our DFT code, 4 runs (48 atoms): 37 to 123 s each on 8 vCPUs (Intel Xeon).", "r²SCAN single point of a reference in our DFT code, 2 runs (1 to 4 atoms): 2 to 4 s each on 8 vCPUs (AMD EPYC).", "G₀W₀ of the host in our DFT code (4 atoms): 6 s on 16 vCPUs (AMD EPYC).", "G₀W₀ of a doped supercell in our DFT code, 2 runs (48 atoms): 115 to 301 s each on 16 vCPUs (AMD EPYC, Intel Xeon)."]}